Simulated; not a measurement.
{"formula": "C4H12CuN10O2", "space_group": "P2_1/c", "property": "refractive index and optical absorption", "method": {"name": "r²SCAN+rVV10 by independent particles, moved to HSE06's gap, without excitons, local fields, phonons or spin–orbit coupling", "program": "dft", "known_error": "We have no test on magnets, and in our tests on 54 other crystals with direct gaps over 1.2 eV, it missed the refractive index measured below the gap by 3% on average."}, "notes": ["The onsets share the error of HSE06's gap. In our tests on nine magnetic oxides of copper, HSE06's gap was always wider than the measured one, by 1.4 eV on average.", "The remaining notes are on the crystal's structure and ground state.", "Without a U, the gap in r²SCAN+rVV10 of a compound with moments on an open d shell can be several times too narrow.", "r²SCAN+rVV10 can choose the wrong magnetic order, or give one to a crystal that really has none."], "caution": "Some of these results are doubtful; see the notes after them.", "values": {"refractive_index_at_long_wavelengths": 1.63, "electronic_permittivity": 2.66, "refractive_index_at_589_nm": 1.65, "refractive_index_at_589_nm_by_polarisation": {"along b": 1.6, "at 29° from a": 1.63, "at 47° from c": 1.72}, "birefringence_at_long_wavelengths": 0.108, "birefringence_at_589_nm": 0.111, "abbe_number": 54, "onset_of_direct_absorption_at_1_per_μm_eV": 4.25, "onset_above_band_gap_eV": 0.15, "onset_of_direct_absorption_at_10_per_μm_eV": 6.18, "direct_absorption_at_589_nm_per_μm": 0, "efficiency_of_an_ideal_solar_cell_0.5_μm_thick_by_direct_absorption_percent": 0.0}, "structure": {"cell": {"a": 6.795, "b": 8.751, "c": 8.979, "beta": 108.06}, "sites": [["Cu", "2a", 0, 0, 0], ["C", "4e", 0.017, 0.2105, 0.7682], ["C", "4e", 0.2219, 0.2329, 0.888], ["O", "4e", 0.3923, 0.5483, 0.2234], ["N", "4e", 0.0608, 0.7288, 0.3731], ["N", "4e", 0.1173, 0.6122, 0.7032], ["N", "4e", 0.2498, 0.7087, 0.9318], ["N", "4e", 0.2671, 0.0902, 0.9798], ["N", "4e", 0.2833, 0.6133, 0.8304], ["H", "4e", 0.2151, 0.1727, 0.466], ["H", "4e", 0.3407, 0.2597, 0.8333], ["H", "4e", 0.3165, 0.012, 0.9146], ["H", "4e", 0.383, 0.1056, 0.0833], ["H", "4e", 0.3374, 0.6205, 0.1376], ["H", "4e", 0.4917, 0.0133, 0.6893]], "relaxed_in": "r²SCAN+rVV10", "starting_structure": "a measured one from the Crystallography Open Database"}, "ground_state": {"method": "r²SCAN+rVV10", "program": "dft", "energy_above_hull_meV_per_atom": 204, "magnetic_order": "ferromagnetic", "kind_of_order_is_decided_in_this_method": false}, "notes_on_the_results": {"notes": ["Every transition is moved up by 2.69 eV, which makes the least direct gap 4.25 eV, as in HSE06. The band gap in HSE06 is 4.10 eV, and without a phonon or the flip of a spin nothing is absorbed between the two.", "The transition across r²SCAN+rVV10's least direct gap, at Γ, is forbidden or nearly so: its Kane energy 2|p|²/m is under 0.01 eV. No transition at that point up to 3.0 eV higher has a mean Kane energy of 1 eV.", "Some polarisation reaches 1 per μm at 4.25 eV, and each has done so by 5.62 eV. But they don't all reach it at once until 6.24 eV.", "Up to 11 eV, the mean ε₂, smoothed, has 6 peaks, of which the lowest in energy and the most prominent are 0.57 at 6.2 eV, 1.3 at 7.8 eV, 2.1 at 8.5 eV and 3.6 at 9.4 eV.", "The shift exceeds the gap that it corrects, so the strength of the absorption near the edge is uncertain. Where that absorption is strong, the index is uncertain too, even at long wavelengths. In a magnet one shift for all transitions is crude, and those within an ion's own shell, which colour many such crystals, are missing. Local fields would lower the index and the absorption most for light polarised perpendicular to its layers. In our tests on four layered semiconductors, that index less the one within the layers was 0.2 to 0.6 too high, so a large birefringence may be half the real one, and a small one many times too small or of the wrong sign.", "The remaining notes are on the crystal's structure and ground state.", "Its volume ends 6% smaller than in the measured structure from which it began. The calculation leaves out thermal and zero-point expansion.", "The magnetic order is undecided, since the lowest states are too close to rank with confidence."]}, "run_times": {"this_property": ["HSE06 single point with band energies (58 atoms, 20 k-points, bands at 7 k-points, spin-polarised): 1.9 min on 16 vCPUs (AMD EPYC).", "r²SCAN+rVV10 single point with independent-particle optics, 2 runs (58 atoms, 72 k-points, spin-polarised): 79 s (1 k-point for the optics, 73 empty bands) and 43 min (130 empty bands) on 16 vCPUs (AMD EPYC).", "Together these used 12 vCPU-hours."]}}